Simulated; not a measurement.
{"material": "amorphous Hf₀.₆Zr₀.₄O₂ on Ge", "family": "amorphous insulators on silicon, germanium and other cubic channels", "design": {"channel": "Ge", "host": "Hf", "guest": "Zr", "share": 0.4, "nitrogen": 0}, "what": "one cell of amorphous Hf₀.₆Zr₀.₄O₂", "formula": "Hf20Zr13O66", "method": "Quenched from the melt with the learned potential PET-MAD, which also gave the vibrations, and relaxed with its cell in r²SCAN (our DFT code). The gap with vibrations is from one snapshot, so its difference from the gap at rest is noisy. A gap is at Γ. It passes over one filled level for every 20 anions, and up to as many empty ones that are spread over fewer than ten atoms. The optical permittivity is from r²SCAN in VASP.", "check_against_measurements": {"summary": "This method failed its check, against internal photoemission from one group on 12 channels and photoemission from seven groups on silicon. Between channels, a change in the insulator's conduction edge over the channel's valence edge was 0.68 eV off (root mean square), where 0.5 was allowed and predicting no change gives 0.70. A change of insulator was 0.69 eV off for electrons, against 0.64, and 0.87 for holes, against 0.92. Without silica, both were about twice as far off as predicting no change. Against internal photoemission, the conduction edges of insulators other than silica lay 0.5 eV too low on silicon, on average, and 0.5 eV too high on germanium. Barriers for holes were 0.7 eV too high on average, and Al₂O₃'s and HfO₂'s on silicon 0.9 to 2.3 eV too high. Nine of the alloy channels weren't compared, SiGe among them. The channel's gap, which the barrier for electrons subtracts, is unchecked, as are the density, the permittivity and the bonds.", "properties": {}}, "caveats": ["By our own rule, a cell is partly crystallised if its cations' strongest Bragg peak is over half a perfect crystal's. Glassy ones have 0.15 to 0.4 of it, and some lie between.", "The hybrid's gaps of these glasses can miss those of real films by about 2 eV either way. Silica's is 9.9 eV against a measured 8.9 (Afanas'ev and Stesmans, 2000)."], "quench_ps": 14.1, "partly_crystallised": false, "density_g_cm3": 7.366, "optical_permittivity_zz": 4.207, "gap_ev": {"r2scan": 4.188, "hse06": 5.279, "dielectric_dependent_pbe0": 5.927, "dielectric_dependent_pbe0_with_vibrations": 5.631}, "cations": {"Hf": {"anions_around": 6.35, "median_bond_angstrom": 2.102}, "Zr": {"anions_around": 6.231, "median_bond_angstrom": 2.117}}, "largest_force_left_ev_angstrom": 0.032, "structure_from_learned_potential": {"lattice_angstrom": [[10.954, 0.0, 0.0], [0.0, 10.954, 0.0], [0.0, 0.0, 10.954]], "sites_fractional": [["Hf", 0.2337, 0.8888, 0.1411], ["Hf", 0.9257, 0.5782, 0.3875], ["Hf", 0.5723, 0.3754, 0.0779], ["Zr", 0.761, 0.5731, 0.9645], ["Zr", 0.1266, 0.1784, 0.1458], ["O", 0.84, 0.0369, 0.095], ["O", 0.6841, 0.2344, 0.1468], ["Hf", 0.8506, 0.8823, 0.2115], ["O", 0.2518, 0.0735, 0.5049], ["O", 0.1043, 0.1842, 0.6884], ["O", 0.0334, 0.7344, 0.7946], ["O", 0.0685, 0.5364, 0.2722], ["O", 0.2134, 0.7191, 0.2154], ["Hf", 0.5424, 0.8857, 0.21], ["O", 0.9521, 0.241, 0.2007], ["O", 0.4162, 0.8086, 0.0894], ["O", 0.5162, 0.7292, 0.3166], ["O", 0.3613, 0.6752, 0.864], ["Zr", 0.3659, 0.8012, 0.7186], ["O", 0.5379, 0.4725, 0.9159], ["O", 0.2543, 0.4376, 0.8498], ["O", 0.5965, 0.9604, 0.5217], ["Hf", 0.4721, 0.6502, 0.0053], ["O", 0.145, 0.8073, 0.447], ["Zr", 0.3036, 0.7257, 0.3822], ["O", 0.3064, 0.5484, 0.3655], ["Zr", 0.5914, 0.0877, 0.6778], ["Hf", 0.0744, 0.7708, 0.6153], ["O", 0.2033, 0.8963, 0.6752], ["O", 0.7031, 0.8777, 0.3385], ["O", 0.9103, 0.6597, 0.0119], ["O", 0.9669, 0.6299, 0.564], ["O", 0.6915, 0.3552, 0.4145], ["O", 0.5266, 0.3737, 0.2584], ["O", 0.7658, 0.3892, 0.9921], ["Zr", 0.2472, 0.4837, 0.2067], ["Zr", 0.0852, 0.0222, 0.4345], ["O", 0.3495, 0.9514, 0.8452], ["O", 0.7113, 0.4023, 0.6666], ["O", 0.9133, 0.7147, 0.2581], ["Hf", 0.7073, 0.7714, 0.7593], ["O", 0.3963, 0.5195, 0.1054], ["O", 0.0456, 0.0119, 0.8436], ["O", 0.257, 0.0586, 0.0588], ["Hf", 0.0062, 0.858, 0.9229], ["Hf", 0.174, 0.6117, 0.8607], ["Zr", 0.9294, 0.1109, 0.7324], ["O", 0.0382, 0.2433, 0.983], ["Hf", 0.0485, 0.667, 0.1348], ["O", 0.5484, 0.5522, 0.4796], ["O", 0.1657, 0.7695, 0.9839], ["Hf", 0.4077, 0.0903, 0.953], ["O", 0.531, 0.1997, 0.5038], ["O", 0.9226, 0.4146, 0.4957], ["O", 0.7738, 0.0975, 0.6279], ["O", 0.2274, 0.3027, 0.2108], ["O", 0.0416, 0.4895, 0.7891], ["Zr", 0.6039, 0.748, 0.4878], ["Zr", 0.8859, 0.4664, 0.6741], ["O", 0.7632, 0.8128, 0.5875], ["O", 0.8273, 0.4613, 0.2755], ["O", 0.8268, 0.863, 0.8788], ["O", 0.4186, 0.0265, 0.6465], ["O", 0.6366, 0.5603, 0.1218], ["O", 0.2286, 0.6731, 0.6754], ["Hf", 0.7915, 0.9729, 0.4859], ["Zr", 0.1087, 0.3159, 0.826], ["Hf", 0.8753, 0.2869, 0.3679], ["O", 0.0239, 0.8682, 0.1159], ["O", 0.6269, 0.9472, 0.7967], ["O", 0.748, 0.6386, 0.4182], ["O", 0.9255, 0.2976, 0.7536], ["O", 0.7946, 0.6038, 0.7804], ["O", 0.8023, 0.1277, 0.8869], ["O", 0.4005, 0.8194, 0.5172], ["O", 0.4398, 0.267, 0.0203], ["O", 0.6295, 0.7046, 0.9214], ["O", 0.0042, 0.1794, 0.4408], ["Hf", 0.6017, 0.2106, 0.3237], ["Hf", 0.5723, 0.3912, 0.5608], ["Hf", 0.2464, 0.0657, 0.7082], ["Zr", 0.6498, 0.5217, 0.3121], ["O", 0.9737, 0.9596, 0.5914], ["O", 0.346, 0.9026, 0.2975], ["O", 0.5453, 0.017, 0.0483], ["O", 0.5213, 0.1812, 0.8181], ["O", 0.1461, 0.5383, 0.0414], ["O", 0.5126, 0.0521, 0.2991], ["Hf", 0.4178, 0.0038, 0.4579], ["Hf", 0.7095, 0.9804, 0.9677], ["O", 0.5464, 0.7352, 0.6741], ["Hf", 0.8461, 0.2265, 0.0437], ["O", 0.7622, 0.1362, 0.3755], ["Zr", 0.4169, 0.3534, 0.8371], ["O", 0.4278, 0.3746, 0.6635], ["O", 0.28, 0.2002, 0.8416], ["O", 0.9254, 0.9503, 0.3601], ["O", 0.6958, 0.848, 0.1079], ["O", 0.1398, 0.0265, 0.2539]]}, "structure_after_r2scan": {"lattice_angstrom": [[10.963, 0.181, 0.087], [0.181, 10.749, 0.103], [0.087, 0.103, 11.123]], "sites_fractional": [["Hf", 0.2326, 0.8861, 0.1428], ["Hf", 0.9273, 0.5766, 0.3898], ["Hf", 0.567, 0.3758, 0.0786], ["Zr", 0.766, 0.5783, 0.9708], ["Zr", 0.1246, 0.179, 0.1474], ["O", 0.8422, 0.0321, 0.087], ["O", 0.6824, 0.2321, 0.1488], ["Hf", 0.8503, 0.8852, 0.2158], ["O", 0.2498, 0.0755, 0.5011], ["O", 0.0992, 0.1856, 0.6878], ["O", 0.0373, 0.7395, 0.7973], ["O", 0.0729, 0.5322, 0.2775], ["O", 0.2169, 0.7129, 0.2179], ["Hf", 0.5418, 0.888, 0.207], ["O", 0.948, 0.2373, 0.2008], ["O", 0.4154, 0.8102, 0.0901], ["O", 0.5281, 0.7248, 0.3104], ["O", 0.3602, 0.6755, 0.8654], ["Zr", 0.366, 0.7968, 0.716], ["O", 0.5372, 0.4735, 0.916], ["O", 0.2521, 0.4341, 0.8548], ["O", 0.5964, 0.9612, 0.5208], ["Hf", 0.472, 0.6516, 0.003], ["O", 0.1516, 0.8013, 0.4507], ["Zr", 0.3103, 0.7202, 0.3816], ["O", 0.3125, 0.5403, 0.3653], ["Zr", 0.586, 0.0882, 0.6711], ["Hf", 0.0765, 0.7681, 0.6188], ["O", 0.2038, 0.8965, 0.6706], ["O", 0.7051, 0.8805, 0.341], ["O", 0.9157, 0.6638, 0.0136], ["O", 0.9699, 0.6295, 0.5633], ["O", 0.6895, 0.3602, 0.4109], ["O", 0.526, 0.3793, 0.259], ["O", 0.7664, 0.3917, 0.9948], ["Zr", 0.2526, 0.4798, 0.2102], ["Zr", 0.0864, 0.0162, 0.4352], ["O", 0.3478, 0.9488, 0.8399], ["O", 0.713, 0.4152, 0.6588], ["O", 0.9105, 0.7123, 0.2566], ["Hf", 0.7057, 0.7723, 0.7583], ["O", 0.3985, 0.5167, 0.1032], ["O", 0.038, 0.0118, 0.8437], ["O", 0.2536, 0.057, 0.0557], ["Hf", 0.0011, 0.8571, 0.9288], ["Hf", 0.1747, 0.6108, 0.8648], ["Zr", 0.9233, 0.1142, 0.7343], ["O", 0.0358, 0.243, 0.985], ["Hf", 0.051, 0.664, 0.1382], ["O", 0.544, 0.5611, 0.4765], ["O", 0.1641, 0.7654, 0.9873], ["Hf", 0.4022, 0.0871, 0.9473], ["O", 0.5317, 0.207, 0.5059], ["O", 0.9198, 0.4123, 0.4948], ["O", 0.7717, 0.0975, 0.6277], ["O", 0.2283, 0.2969, 0.2128], ["O", 0.0433, 0.4921, 0.7877], ["Zr", 0.608, 0.7505, 0.4884], ["Zr", 0.8874, 0.4713, 0.6732], ["O", 0.7643, 0.8095, 0.5881], ["O", 0.8293, 0.4655, 0.274], ["O", 0.8252, 0.8617, 0.8751], ["O", 0.4163, 0.0236, 0.6411], ["O", 0.6341, 0.5633, 0.1189], ["O", 0.232, 0.6683, 0.6794], ["Hf", 0.7942, 0.9721, 0.487], ["Zr", 0.107, 0.3146, 0.8279], ["Hf", 0.8721, 0.2886, 0.3667], ["O", 0.026, 0.8685, 0.1199], ["O", 0.6256, 0.9495, 0.7966], ["O", 0.7488, 0.6361, 0.4213], ["O", 0.9213, 0.3019, 0.7591], ["O", 0.7989, 0.6043, 0.7878], ["O", 0.7967, 0.1318, 0.8876], ["O", 0.405, 0.8157, 0.5127], ["O", 0.4419, 0.2645, 0.0155], ["O", 0.6289, 0.7097, 0.9225], ["O", 0.9999, 0.1752, 0.4408], ["Hf", 0.6003, 0.2137, 0.3268], ["Hf", 0.5737, 0.3991, 0.5595], ["Hf", 0.245, 0.0666, 0.7047], ["Zr", 0.6481, 0.531, 0.3082], ["O", 0.9748, 0.953, 0.5905], ["O", 0.3486, 0.9, 0.2963], ["O", 0.5413, 0.0153, 0.0447], ["O", 0.5139, 0.1801, 0.8109], ["O", 0.1477, 0.5313, 0.0469], ["O", 0.5112, 0.0553, 0.3], ["Hf", 0.415, 0.0021, 0.4555], ["Hf", 0.7079, 0.9801, 0.9652], ["O", 0.549, 0.7342, 0.6746], ["Hf", 0.8457, 0.2253, 0.0444], ["O", 0.7619, 0.1365, 0.3764], ["Zr", 0.4197, 0.3573, 0.8369], ["O", 0.4321, 0.3905, 0.6666], ["O", 0.2771, 0.1992, 0.837], ["O", 0.9286, 0.9453, 0.362], ["O", 0.6986, 0.8486, 0.1111], ["O", 0.1408, 0.024, 0.2552]]}, "run_times": ["r²SCAN and HSE06 on the channel's crystal in our DFT code (8 atoms): 44 s on 16 vCPUs (Intel Xeon).", "melt, quench and vibrations of the glass with PET-MAD, 6 runs (99 atoms): 1,323 to 3,395 s each on 4 vCPUs (AMD EPYC, Intel Xeon).", "r²SCAN relaxation of the glass in our DFT code, 6 runs (99 atoms): 97 to 280 s each on 16 vCPUs (AMD EPYC, Intel Xeon).", "levels of the glass in our DFT code, once with HSE06 and twice with dielectric-dependent PBE0, 6 runs (99 atoms): 339 to 911 s each on 16 vCPUs (AMD EPYC, Intel Xeon).", "melt and quench of the insulator on the channel with PET-MAD, 10 runs (224 atoms): 1,032 to 2,137 s each on 16 vCPUs (AMD EPYC).", "r²SCAN relaxation of the stack in our DFT code, 10 runs (224 atoms): 216 to 838 s each on 16 vCPUs (AMD EPYC, Intel Xeon)."]}